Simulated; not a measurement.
{"formula": "Ba2AuZrTe5", "space_group": "Cmc2_1", "property": "plasma frequency and Fermi velocity", "method": {"name": "r²SCAN+rVV10", "program": "The DFT code and BoltzTraP2 26.3.1", "known_error": "In our tests on 28 metals, its plasma frequencies missed the measured ones by 13% in the median and were mostly too high, most of all in the magnets Fe and FeSn, at 1.7 and 2.6 times the measured."}, "notes": ["BoltzTraP2 interpolated the bands from 501 irreducible k-points. The sums over the Fermi surface are at 300 K, without spin–orbit coupling. The plasma frequency is Drude's, unscreened. All electrons are taken to have one mean free path λ, which isn't calculated. Correlations that make electrons heavier are left out."], "structure": {"cell": {"a": 4.348, "b": 19.975, "c": 13.697}, "sites": [["Ba", "4a", 0, 0.1176, 0], ["Ba", "4a", 0, 0.1264, 0.3654], ["Au", "4a", 0, 0.4291, 0.0983], ["Zr", "4a", 0, 0.1851, 0.686], ["Te", "4a", 0, 0.0392, 0.7085], ["Te", "4a", 0, 0.2976, 0.0397], ["Te", "4a", 0, 0.303, 0.331], ["Te", "4a", 0, 0.3344, 0.6823], ["Te", "4a", 0, 0.4979, 0.9255]], "relaxed_in": "r²SCAN+rVV10", "starting_structure": "a calculated one from the Alexandria database"}, "values": {"plasma_frequency_eV": 1.58, "rms_fermi_velocity_1e5_m_per_s": 2.81, "resistivity_times_mean_free_path_1e-16_ohm_m2": 59.8, "lowest_plasma_frequency_eV": 0.87, "highest_plasma_frequency_eV": 2.22, "resistivity_times_mean_free_path_along_best_axis_1e-16_ohm_m2": 33.5, "resistivity_times_mean_free_path_along_worst_axis_1e-16_ohm_m2": 174}, "ground_state": {"method": "r²SCAN+rVV10", "program": "dft", "energy_above_hull_meV_per_atom": 53, "magnetic_order": "none"}, "notes_on_the_results": {"notes": ["The plasma frequency is 2.22 eV along a, 1.34 along c and 0.87 along b, with a root mean square of 1.58. On their own k-mesh, these sums have 0.40 states per eV and atom at the Fermi level.", "The resistivity times λ is 33.5 × 10⁻¹⁶ Ω m² along a, 68.7 along c and 174 along b, with a harmonic mean of 59.8."]}, "run_times": {"this_property": ["r²SCAN+rVV10 single point with band energies, 7 runs (18 atoms, 80 k-points): from 65 s (bands at 88 k-points) to 5.7 min (bands at 320 k-points) on 16 vCPUs, summing to 16 min.", "BoltzTraP2, band interpolation and Boltzmann transport, 4 runs (18 atoms, 8 bands): from 3 s (34 irreducible k-points) to 3 s (501 irreducible k-points) on 4 vCPUs (AMD EPYC), summing to 12 s.", "Together these used 4.4 vCPU-hours."]}}